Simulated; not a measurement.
{"formula": "CoAuS2", "space_group": "P6_3/mmc", "property": "spin–orbit splittings at the band edges", "method": {"name": "r²SCAN with spin–orbit coupling", "program": "dft", "known_error": "In our tests on 11 semiconductors with no atom heavier than tellurium, r²SCAN's split-off energies were typically 5% under the measured ones (in Carrier and Wei, arXiv:cond-mat/0403409), while its gaps are usually too narrow, and its spin splittings have had only one test against measurement (Sakano et al., arXiv:1205.3005)."}, "notes": ["The bands, and so the gap, were made self-consistent with spin–orbit coupling, with no atom moved.", "The crystal has an inversion, which with time reversal keeps every level twofold, so no band's spins are split.", "Coordinates of k are in the reciprocal axes of the conventional cell.", "The remaining notes are on the crystal's structure and ground state.", "With spin–orbit coupling a gap in r²SCAN is usually too narrow, so it needn't be nearer the real one than the gap without."], "structure": {"cell": {"a": 3.356, "c": 13.816}, "sites": [["Co", "2a", 0, 0, 0], ["Au", "2c", "1/3", "2/3", 0.25], ["S", "4f", "1/3", "2/3", 0.0825]], "relaxed_in": "r²SCAN", "starting_structure": "a calculated one from the Alexandria database"}, "values": {"r²SCAN_gap_without_the_coupling_eV": 0.55, "r²SCAN_gap_with_the_coupling_eV": 0.44, "valence_top_at": "Γ", "conduction_bottom_at": "near k = (0.33, 0, 0)", "valence_spin_splitting_meV": 0, "valence_spin_splitting_coefficient_α_eV_Å": 0, "conduction_spin_splitting_meV": 0, "conduction_spin_splitting_coefficient_α_eV_Å": 0}, "ground_state": {"method": "r²SCAN", "program": "dft", "energy_above_hull_meV_per_atom": 0, "magnetic_order": "none"}, "notes_on_the_results": {"notes": ["Without the coupling, neither edge is a threefold level that lies clear of the other bands, so no split-off energy is given.", "The remaining notes are on the crystal's structure and ground state.", "At its size, the gap in r²SCAN is typically 20 to 40% too narrow, by our tests, and can be under half the real one."]}, "run_times": {"this_property": ["r²SCAN+SOC single point with band energies (8 atoms, 128 k-points, with a search for the band edges over many further k-points): 6 s on 16 vCPUs (AMD EPYC)."]}}